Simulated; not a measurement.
{"formula": "ZrCuGaGe", "space_group": "P4/nmm", "property": "Bader charges", "method": {"name": "r²SCAN, with Bader's analysis of the density", "program": "our DFT code", "known_error": "In our tests on over 100 crystals, our DFT code's and VASP's mean charges of an element differed by 0.01 e in the median, and by about 0.3 e at most, in perchlorates, where our DFT code's match a calculation with all the electrons."}, "notes": ["A Bader charge is not an oxidation state: in a salt it's usually smaller, and in an alloy it also counts how the atoms share the space.", "Our own script averages the atoms' charges, and gives any maximum of the density on a bond between two like atoms of a non-metal or metalloid to those atoms.", "Electrons between the atoms, as in an electride, count as an atom's unless the density has a maximum there."], "structure": {"origin_choice": 2, "cell": {"a": 3.827, "c": 9.028}, "sites": [["Zr", "2c", 0.25, 0.25, 0.2469], ["Cu", "2a", 0.75, 0.25, 0], ["Ga", "2b", 0.75, 0.25, 0.5], ["Ge", "2c", 0.25, 0.25, 0.8161]], "relaxed_in": "r²SCAN", "starting_structure": "a calculated one from the Alexandria database"}, "values": {"mean_charges_e": {"Zr": 1.47, "Cu": -0.23, "Ga": -0.41, "Ge": -0.83}, "mean_basin_volumes_Å3": {"Zr": 14.5, "Cu": 13.1, "Ga": 19.2, "Ge": 19.3}}, "ground_state": {"method": "r²SCAN", "program": "our DFT code", "energy_above_hull_meV_per_atom": 70, "magnetic_order": "none"}, "run_times": {"this_property": ["Our DFT code, r²SCAN single point with Bader charges (8 atoms, 648 k-points): 29 s on 4 vCPUs (AMD EPYC)."]}}